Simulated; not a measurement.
{"formula": "Ti2VGa3", "space_group": "Immm", "property": "Bader charges", "method": {"name": "r²SCAN, with Bader's analysis of the density", "program": "our DFT code", "known_error": "In our tests on over 100 crystals, our DFT code's and VASP's mean charges of an element differed by 0.01 e in the median, and by about 0.3 e at most, in perchlorates, where our DFT code's match a calculation with all the electrons."}, "notes": ["Sites are numbered by element in the order of the structure's list, and are given only where an element's atoms differ by 0.05 e or more.", "A Bader charge is not an oxidation state: in a salt it's usually smaller, and in an alloy it also counts how the atoms share the space.", "Our own script averages the atoms' charges, and gives any maximum of the density on a bond between two like atoms of a non-metal or metalloid to those atoms.", "Electrons between the atoms, as in an electride, count as an atom's unless the density has a maximum there."], "caution": "The crystal's structure or ground state is in some doubt; see the notes after the results.", "values": {"mean_charges_e": {"Ti": 1.24, "V": 0.54, "Ga": -1.01}, "charges_of_unlike_sites_e": {"Ga1": -0.66, "Ga2": -1.18}, "mean_basin_volumes_Å3": {"Ti": 11.7, "V": 12.5, "Ga": 19.4}}, "structure": {"cell": {"a": 3.605, "b": 3.874, "c": 13.465}, "sites": [["Ti", "4i", 0, 0, 0.1621], ["V", "2b", 0, 0.5, 0.5], ["Ga", "2d", 0.5, 0, 0.5], ["Ga", "4i", 0, 0, 0.3588]], "relaxed_in": "r²SCAN", "starting_structure": "a calculated one from the Alexandria database"}, "ground_state": {"method": "r²SCAN", "program": "our DFT code", "energy_above_hull_meV_per_atom": 60, "magnetic_order": "antiferromagnetic"}, "notes_on_the_results": {"notes": ["The remaining notes are on the crystal's structure and ground state.", "Only some starts reach its moments, and DFT often gives such a metal moments that the real one lacks, so this one's may not be real."]}, "run_times": {"this_property": ["Our DFT code, r²SCAN single point with Bader charges (12 atoms, 525 k-points, spin-polarised): 60 s on 16 vCPUs (Intel Xeon)."]}}